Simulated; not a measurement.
{"formula": "SrPd12", "space_group": "I4/mmm", "property": "plasma frequency and Fermi velocity", "method": {"name": "r²SCAN", "program": "The DFT code and BoltzTraP2 26.3.1", "known_error": "In our tests on 28 metals, its plasma frequencies missed the measured ones by 13% in the median and were mostly too high, most of all in the magnets Fe and FeSn, at 1.7 and 2.6 times the measured."}, "notes": ["BoltzTraP2 interpolated the bands from 11146 irreducible k-points. The sums over the Fermi surface are at 300 K, without spin–orbit coupling. The plasma frequency is Drude's, unscreened. All electrons are taken to have one mean free path λ, which isn't calculated. Correlations that make electrons heavier are left out."], "caution": "The crystal's structure or ground state is in some doubt; see the notes after the results.", "values": {"plasma_frequency_eV": 3.22, "rms_fermi_velocity_1e5_m_per_s": 2.06, "resistivity_times_mean_free_path_1e-16_ohm_m2": 11.8, "lowest_plasma_frequency_eV": 2.96, "highest_plasma_frequency_eV": 3.68, "resistivity_times_mean_free_path_along_best_axis_1e-16_ohm_m2": 9.43, "resistivity_times_mean_free_path_along_worst_axis_1e-16_ohm_m2": 13.5}, "structure": {"cell": {"a": 9.097, "c": 5.232}, "sites": [["Sr", "2a", 0, 0, 0], ["Pd", "8f", 0.25, 0.25, 0.25], ["Pd", "8i", 0.3544, 0, 0], ["Pd", "8j", 0.2769, 0.5, 0]], "relaxed_in": "r²SCAN", "starting_structure": "a calculated one from the Alexandria database"}, "ground_state": {"method": "r²SCAN", "program": "dft", "energy_above_hull_meV_per_atom": 42, "magnetic_order": "none", "kind_of_order_is_decided_in_this_method": false}, "notes_on_the_results": {"notes": ["The plasma frequency is 2.96 eV in the ab plane and 3.68 along c, with a root mean square of 3.22. On their own k-mesh, these sums have 1.55 states per eV and atom at the Fermi level.", "The resistivity times λ is 13.5 × 10⁻¹⁶ Ω m² in the ab plane and 9.43 along c, with a harmonic mean of 11.8.", "The remaining notes are on the crystal's structure and ground state.", "The magnetic order is undecided, since the lowest states are too close to rank with confidence."]}, "run_times": {"this_property": ["r²SCAN single point with band energies (13 atoms, 256 k-points, bands at 46 k-points): 35 s on 4 vCPUs (Intel Xeon).", "r²SCAN single point with band energies, 37 runs (13 atoms, 256 k-points): from 8 s (bands at 236 k-points) to 47 s (bands at 655 k-points) on 16 vCPUs, summing to 18 min.", "BoltzTraP2, band interpolation and Boltzmann transport, 5 runs (13 atoms): from 8 s (12 bands, 46 irreducible k-points) to 38 s (13 bands, 1,570 irreducible k-points) on 4 vCPUs (AMD EPYC), summing to 82 s.", "BoltzTraP2, band interpolation and Boltzmann transport, 2 runs (13 atoms, 13 bands): 90 s (4,284 irreducible k-points) and 12 min (11,146 irreducible k-points) on 32 vCPUs (Intel Xeon).", "Together these used 12 vCPU-hours."]}}